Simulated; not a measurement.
{"formula": "Mg8Zn2In", "space_group": "Immm", "property": "orbital make-up of the electronic states", "method": {"name": "r²SCAN, with Löwdin's projections of the states", "program": "our DFT code", "known_error": "In our tests on 61 crystals, our DFT code and VASP agreed within 0.05 eV on a centre and 1 point on a share nine times in ten, but another choice of orbitals often changes a share by 10 to 60% of itself, and typically moves a centre by 0.1 eV, or by 0.3 for an early metal's d and 0.7 for a metal's p."}, "notes": ["Our DFT code projects the states on free atoms' orbitals, made orthogonal by Löwdin's method, and our own script averages over energy, so counts and shares are approximate.", "A shell's centre is the mean energy of the middle 80% of its filled states, over all its element's atoms, and its marks are the means around their 10% and 90% points. Its count includes its share of the bonds, so a formally empty shell has one too.", "In our tests against measurement (in arXiv:1505.05245 and arXiv:2007.11150), r²SCAN put the d states of Zn and Cd 1.6 to 3.2 eV too high.", "Energies are from the Fermi level, and states are counted down to −17 eV. A shell may have gaps between its marks, so its centre is a mean and needn't be a level. Weight in a distant band can pull a mark far out, and the centre too.", "Densities of states are of both spins, and are converged to about 5%, except beside narrow peaks and in dips. Those at the Fermi level are averaged over about 0.1 eV, so beside a steep edge they take in its tail.", "These states are calculated without spin–orbit coupling, which would split In 5p."], "caution": "Some of these results are doubtful; see the notes after them.", "structure": {"cell": {"a": 4.549, "b": 7.319, "c": 13.775}, "sites": [["Mg", "4g", 0, 0.2994, 0], ["Mg", "4i", 0, 0, 0.1569], ["Mg", "8l", 0, 0.2202, 0.3371], ["Zn", "4j", 0.5, 0, 0.3156], ["In", "2b", 0, 0.5, 0.5]], "relaxed_in": "r²SCAN", "starting_structure": "a calculated one from the Alexandria database"}, "values": {"filled_shells": {"Zn 3d": {"electrons_per_atom": 10.0, "centre_eV": -7.55, "lower_mark_eV": -7.6, "upper_mark_eV": -7.5}, "In 5s": {"electrons_per_atom": 1.7, "centre_eV": -5.92, "lower_mark_eV": -8.0, "upper_mark_eV": -2.2}, "In 5p": {"electrons_per_atom": 3.9, "centre_eV": -2.66, "lower_mark_eV": -5.1, "upper_mark_eV": -0.7}}, "states_at_the_fermi_level_per_eV_per_atom": 0.31, "mean_states_per_eV_per_atom_in_ranges_from_the_fermi_level": {"−1.5 to 0 eV": 0.33, "−0.3 to 0 eV": 0.32, "0 to 0.3 eV": 0.31, "0 to 1.5 eV": 0.36}, "shares_at_the_fermi_level_percent": {"In 5p": 12, "In 5s": 1, "the rest": 86}, "states_at_the_fermi_level_per_eV_per_atom_of_its_element": {"Zn 3d": 0.005, "In 5s": 0.048, "In 5p": 0.42}}, "ground_state": {"method": "r²SCAN", "program": "our DFT code", "energy_above_hull_meV_per_atom": 32, "magnetic_order": "none"}, "notes_on_the_results": {"notes": ["Within 1.5 eV of the Fermi level the density of states, per eV and atom and averaged over about 0.1 eV, is highest (0.40) at −1.40 eV. Within 1.5 eV of the Fermi level it is lowest (0.30) at +0.10 eV.", "The rest of the states lies in shells that aren't named, such as most elements' outer s, or in no orbital, as between the atoms. At the Fermi level it is so large that the named shells are a poor description. Most metals' empty p shells aren't projected on, so their neighbours' counts and shares take in part of that weight."]}, "run_times": {"this_property": ["Our DFT code, r²SCAN single point with density of states (11 atoms, 8×8×8 k-mesh, 15×15×15 k-mesh for the density of states): 36 s on 16 vCPUs (AMD EPYC)."]}}